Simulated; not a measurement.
{"formula": "Y4Pd3Si", "space_group": "Pmm2", "property": "relaxed structure and formation energy", "method": {"name": "r²SCAN", "program": "dft", "known_error": "On alloys and other crystals with few anions or none in our tests, it missed measured formation enthalpies by 0.05 eV per atom and volumes by 1.5% on average. Its competing phases and elements may have used one too. Put on one zero, their energies agreed within 0.13 meV per atom in nine of ten, but about one magnetic run in fifty ended in another state."}, "notes": ["A learned potential took the relaxation's first steps, and DFT finished it. No distortion of lower symmetry was looked for, except any that an order of spins or orbitals brings, so the crystal may be unstable against one.", "The hull is built from a list of measured and predicted phases of these elements, in the same method. Most of those were relaxed by a learned potential and then loosely by DFT, which in a few left the potential's cell as it was.", "In our tests the cohesive energies of 22 transition metals missed by 0.4 eV per atom on average, and a compound carries its elements' errors in proportion.", "The states at the Fermi level are averaged over about 0.1 eV.", "A label such as Y1 counts that element's sites, in the structure's order.", "The formation energy is relative to hcp Y (ferromagnetic in r²SCAN, unlike the real metal; the moments lower that metal by about 40 meV per Y atom), fcc Pd (ferromagnetic in r²SCAN, unlike the real metal; the moments lower that metal by about 10 meV per Pd atom) and diamond Si.", "Our list of phases has no other structure of this formula, so none was compared."], "values": {"formation_energy_eV_per_atom": -0.894, "energy_above_hull_meV_per_atom": 21, "cohesive_energy_eV_per_atom": 5.08, "band_gap_eV": 0.0, "states_at_fermi_level_per_eV_per_atom": 0.66, "unenhanced_sommerfeld_coefficient_mJ_per_K2_per_mol_of_atoms": 1.56, "density_g_per_cm3": 6.48, "volume_Å3_per_atom": 22.52, "magnetic_order": "none", "dimensions_of_bonding": 3, "is_polar": true, "nearest_neighbours_Å": {"Pd–Si": 2.69, "Pd–Pd": 2.8, "Y–Pd": 2.96}, "neighbours": {"Y1": "3 Pd (1 at 2.97 and 2 at 3.01 Å), 4 Si at 2.98 Å and 6 Y (2 at 3.65 and 4 at 3.75 Å)", "Y2": "5 Pd (1 at 2.96 and 4 at 2.99 Å), 2 Si at 3.04 Å and 6 Y (2 at 3.65 and 4 at 3.75 Å)", "Y3": "7 Pd (4 at 2.97, 1 at 3.04 and 2 at 3.11 Å) and 6 Y (2 at 3.69 and 4 at 3.75 Å)", "Y4": "6 Pd (4 at 2.97 and 2 at 3.11 Å), 1 Si at 3.01 Å and 6 Y (2 at 3.69 and 4 at 3.75 Å)", "Pd1 and Pd2": "2 Pd at 2.80 Å and 7 Y at 2.96 to 3.11 Å", "Pd3": "2 Si at 2.69 Å (105° apart) and 7 Y (4 at 2.99, 2 at 3.01 and 1 at 3.04 Å)", "Si": "2 Pd at 2.69 Å (105° apart) and 7 Y (4 at 2.98, 1 at 3.01 and 2 at 3.04 Å)"}, "shortest_distances_of_other_pairs_Å": {"Si–Si": 3.94}, "lowest_mixture_of_other_formulas": [{"formula": "YPd", "space_group": "Cmcm", "share_of_atoms": 0.75, "formation_energy_eV_per_atom": -0.921, "structure_is_from": "the Materials Project"}, {"formula": "YSi", "space_group": "Cmcm", "share_of_atoms": 0.25, "formation_energy_eV_per_atom": -0.9, "structure_is_from": "the Materials Project"}], "energy_above_that_mixture_meV_per_atom": 21}, "structure": {"cell": {"a": 3.937, "b": 4.28, "c": 10.692}, "sites": [["Y", "1a", 0, 0, 0], ["Y", "1b", 0, 0.5, 0.2764], ["Y", "1c", 0.5, 0, 0.4973], ["Y", "1d", 0.5, 0.5, 0.7787], ["Pd", "1a", 0, 0, 0.7223], ["Pd", "1b", 0, 0.5, 0.5534], ["Pd", "1c", 0.5, 0, 0.2128], ["Si", "1d", 0.5, 0.5, 0.0599]], "relaxed_in": "r²SCAN", "before_relaxation": {"source": "a calculated one from the Alexandria database", "space_group": "Pmm2", "cell": {"a": 3.88, "b": 4.36, "c": 10.749}, "sites": [["Y", "1a", 0, 0, 0], ["Y", "1b", 0, 0.5, 0.2781], ["Y", "1c", 0.5, 0, 0.4991], ["Y", "1d", 0.5, 0.5, 0.7807], ["Pd", "1a", 0, 0, 0.7236], ["Pd", "1b", 0, 0.5, 0.554], ["Pd", "1c", 0.5, 0, 0.2139], ["Si", "1d", 0.5, 0.5, 0.0605]]}}, "notes_on_the_results": {"notes": ["The relaxed crystal is itself among the listed phases, one from Alexandria.", "No lower state came from starting with parallel or opposed spins."]}, "run_times": {"relaxation_and_ground_state": ["The learned potential PET-MAD, first guess at the structure, which DFT may not use (8 atoms): 17 s on 4 vCPUs (Intel Xeon).", "r²SCAN single point, 9 runs (8 atoms): from 15 s (192 k-points, light settings) to 49 s (60 k-points, spin-polarised) on 4 vCPUs (AMD EPYC), summing to 4.7 min.", "r²SCAN single point, 2 runs (16 atoms, 96 k-points, spin-polarised, light settings): 25 to 47 s each on 16 vCPUs (AMD EPYC).", "r²SCAN relaxation, 2 runs (8 atoms, 5 steps): 12 s (210 k-points) and 20 s (528 k-points) on 16 vCPUs (AMD EPYC).", "r²SCAN single point with band energies (8 atoms, 240 k-points, bands at 240 k-points): 18 s on 16 vCPUs (AMD EPYC).", "Together these used 52 vCPU-minutes."]}}